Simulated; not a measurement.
{"formula": "Sr4Hf3O10", "space_group": "I4/mmm", "property": "vacancy", "of": {"defect": "Sr vacancy", "charge": 0}, "method": {"name": "r²SCAN supercell, relaxed in a fixed cell", "program": "dft", "known_error": "In 25 pure metals the vacancy's energy was 0.3 eV from the measured one on average and up to 1.1 eV off, and five vacancies other than O's in compounds with a gap were 0.2 to 1.1 eV too low; no alloy or metallic compound was checked, and of magnetic compounds only two oxides, whose O vacancies were 0.3 and 0.9 eV too high."}, "notes": ["Only the neutral defect was calculated, though in a crystal with a gap a charged one may cost less.", "An element's sites are numbered in the order in which the structure lists them.", "The values leave out spin–orbit coupling.", "The remaining notes are on the crystal's structure and ground state.", "The gap in r²SCAN is typically 20 to 30% too narrow, by our tests."], "caution": "The crystal's structure or ground state is in some doubt; see the notes after the results.", "structure": {"cell": {"a": 4.112, "c": 29.121}, "sites": [["Sr", "4e", 0, 0, 0.2957], ["Sr", "4e", 0, 0, 0.4303], ["Hf", "2a", 0, 0, 0], ["Hf", "4e", 0, 0, 0.1424], ["O", "4c", 0, 0.5, 0], ["O", "4e", 0, 0, 0.0708], ["O", "4e", 0, 0, 0.2132], ["O", "8g", 0, 0.5, 0.1409]], "relaxed_in": "r²SCAN", "starting_structure": "a calculated one from the Materials Cloud three-dimensional crystals database, as copied in the data set Massive Atomic Diversity"}, "values": {"formation_energy_with_its_atom_put_in_its_element_eV": null, "element_as": null, "change_of_net_moment_muB": null}, "ground_state": {"method": "r²SCAN", "program": "dft", "energy_above_hull_meV_per_atom": 30, "magnetic_order": "none"}, "notes_on_the_results": {"notes": ["Its energy isn't settled. The crystal itself has a lower form, into which the defect lets it relax. With the atom put back, the supercell of 136 atoms relaxes to 24 meV per atom under the crystal, or 3.27 eV in all. There O has moved furthest, by 0.39 Å, and to within 0.1 Å the space group is P2_1/c. In a supercell of 136 atoms that repeats every 11.6 Å, the calculation gave 8.66 eV for the vacancy on Sr1, against fcc Sr (space group Fm-3m, ferromagnetic in r²SCAN, unlike the real metal; the moments lower that metal by about 8 meV per Sr atom). The vacancy is set against the supercell relaxed without it, which lies 3.27 eV under the undistorted crystal. A lone vacancy's energy in this crystal may be very different, so nothing here counts as a value. A learned potential (PET-OMat) finds the crystal itself ready to distort, as DFT does, so DFT started from the undistorted crystal. There was no general search for other minima, and one may be lower. Seven further starting structures for DFT had a new bond between two of the vacancy's anions. One of those gave the lowest form. Its lead over the other forms may include the crystal's own gain.", "The remaining notes are on the crystal's structure and ground state.", "Another structure of this formula, one from the Materials Project in space group Cmce, lies 20 meV per atom below the crystal."]}, "run_times": {"this_property": ["The learned potential PET-OMat, relaxations of a supercell with a vacancy (135 atoms, 2 defect positions): 2.0 min on 16 vCPUs (Intel Xeon).", "r²SCAN relaxation in a fixed cell, 12 runs (4 k-points): from 88 s (135 atoms, 8 steps) to 6.0 min (135 atoms, spin-polarised, 17 steps) on 16 vCPUs (AMD EPYC), summing to 35 min.", "r²SCAN single point, 23 runs: from 75 s (135 atoms, 4 k-points, spin-polarised) to 3.5 min (136 atoms, 12 k-points) on 16 vCPUs (AMD EPYC), summing to 43 min.", "r²SCAN single point, 2 runs (17 atoms): 15 s (32 k-points) and 15 s (96 k-points) on 4 vCPUs (AMD EPYC).", "Together these used 22 vCPU-hours.", "Its runs, timed or not, include those on the perfect crystal, but not any shared ones behind its element's energy."]}}